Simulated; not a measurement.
{"formula": "FeCo6Ge", "space_group": "P-6m2", "property": "magnetic ground state among collinear orders", "method": {"name": "r²SCAN", "program": "dft", "known_error": "On metals of V to Ni other than oxides and halides in our tests, it told rightly whether a magnet has a net moment or is an antiferromagnet in 82 of 96, made strong magnets' net moments 14% too large on average, and gave moments to 13 of 22 that have no magnetic order. Its competing phases and elements may have used one too. Put on one zero, their energies agreed within 0.13 meV per atom in nine of ten, but about one magnetic run in fifty ended in another state."}, "notes": ["The moments are spins alone, and a site's is that within a sphere whose radius is about 0.4 of its atom's shortest bond.", "A label such as Co1 counts that element's sites, in the structure's order.", "Moments that are too large can reverse the polarisation's sign, as they do in iron.", "r²SCAN puts the magnetic metals Cr, Fe and Co too low in energy beside many of their compounds, so one that has been made can seem unstable, most of all where that element is among its competing phases.", "In our tests r²SCAN made most magnetic metals' net moments too large, a few by over half. A weak moment can be several times too large, and even a large one may not be real."], "caution": "Some of these results are doubtful; see the notes after them.", "structure": {"cell": {"a": 5.008, "c": 4.107}, "sites": [["Fe", "1a", 0, 0, 0], ["Co", "3j", 0.5011, 0.4989, 0], ["Co", "3k", 0.833, 0.167, 0.5], ["Ge", "1d", "1/3", "2/3", 0.5]], "relaxed_in": "r²SCAN", "starting_structure": "a calculated one from the Alexandria database"}, "values": {"magnetic_order": "ferromagnetic", "kind_of_order_is_decided_in_this_method": true, "net_moment_μB_per_formula_unit": 12.71, "magnetisation_T": 1.66, "site_moments_μB": {"Fe": 2.93, "Co1": 1.81, "Co2": 1.73, "Ge": -0.05}, "list_of_orders": [{"order": "parallel spins", "energy_meV_per_magnetic_atom": 0}, {"order": "spins opposed in none of the Co1–Co1 pairs at 2.49 Å, none of the Co2–Co2 pairs at 2.50 Å, none of the Co1–Fe pairs at 2.50 Å and half of the Co1–Co2 pairs at 2.51 Å", "energy_meV_per_magnetic_atom": 101}, {"order": "spins opposed in 2/3 of the Co1–Co1 pairs at 2.49 Å, 1/3 of the Co2–Co2 pairs at 2.50 Å, 1/3 of the Co1–Fe pairs at 2.50 Å and 1/3 of the Co1–Co2 pairs at 2.51 Å", "energy_meV_per_magnetic_atom": 111}, {"order": "Co opposed to Fe (spins opposed in none of the Co1–Co1 pairs at 2.49 Å, none of the Co2–Co2 pairs at 2.50 Å, all of the Co1–Fe pairs at 2.50 Å and none of the Co1–Co2 pairs at 2.51 Å)", "energy_meV_per_magnetic_atom": 155}]}, "ground_state": {"method": "r²SCAN", "program": "dft", "energy_above_hull_meV_per_atom": 158}, "notes_on_the_results": {"notes": ["By their coarse meshes of k-points, the list's energies can be several meV off.", "The polarisation is averaged over about 0.1 eV, and is negative since it favours the minority spin.", "This is the lowest state found from 11 collinear starts. The list's distances and energies, per Fe or Co atom, are from rougher runs with fewer k-points, on the structure relaxed from parallel spins. With the two compared states relaxed and with the full k-points, the best other state lies 83 meV per Fe or Co atom higher. The list leaves out further states, from +126 up."]}}